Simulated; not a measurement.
{"formula": "YTiO3F", "space_group": "C2/m", "property": "effective masses", "method": {"name": "r²SCAN without spin–orbit coupling or phonons, as the bare bands' conductivity masses, averaged over each edge's carriers at 300 K", "program": "The DFT code and BoltzTraP2 26.3.1"}, "notes": ["A carrier's mass is the harmonic mean over directions.", "The distance to the next band is the least at one k-point, among the states within 0.1 eV of the edge.", "Values are capped at 50 mₑ. A heavier mass is only rough, and the interpolation's noise can make it far too light.", "Coordinates of k are in the reciprocal axes of the conventional cell.", "The remaining notes are on the crystal's structure and ground state.", "In a wide-gap oxide of Ti, V, Nb, Ta, Mo or W, the gap in r²SCAN is typically 0 to 15% below the measured edge of absorption, by our tests."], "caution": "Some of these results are doubtful; see the notes after them.", "values": {"electron_mass_mₑ": 5.3, "electron_masses_by_direction_mₑ": {"along b": 1.8, "along [10−1]": "over 50", "at 7° from [101]": "over 50"}, "electron_density_of_states_mass_mₑ": 9.4, "effective_density_of_conduction_states_at_300_K_per_cm3": 7.2e+20, "conduction_bottom_at": "zone-boundary point k = (1, 0, 0)", "distance_to_the_next_conduction_band_eV": 0.21, "hole_mass_mₑ": 3.9, "hole_masses_by_direction_mₑ": {"along b": 1.8, "along a": 5.3, "normal to the ab plane": "over 50"}, "hole_density_of_states_mass_mₑ": 12, "effective_density_of_valence_states_at_300_K_per_cm3": 1.1e+21, "valence_top_at": "near k = (0.2, 0.3, −0.49)", "distance_to_the_next_valence_band_eV": 0.0}, "structure": {"cell": {"a": 9.974, "b": 3.73, "c": 9.06, "beta": 105.25}, "sites": [["Y", "4i", 0.2376, 0, 0.1812], ["Ti", "4i", 0.384, 0, 0.5801], ["O", "4i", 0.1736, 0, 0.4306], ["O", "4i", 0.3625, 0, 0.779], ["O", "4i", 0.4256, 0, 0.3678], ["F", "4i", 0.1595, 0, 0.9232]], "relaxed_in": "r²SCAN", "starting_structure": "a calculated one, made by putting other elements into a structure from the Materials Project or the Crystallography Open Database and relaxing it with the learned potential PET-OMat"}, "ground_state": {"method": "r²SCAN", "program": "dft", "energy_above_hull_meV_per_atom": 38, "magnetic_order": "none"}, "notes_on_the_results": {"notes": ["Electrons, whose edge lies at the zone-boundary point k = (1, 0, 0): 1.83 mₑ along b, 82 along [10−1] and 190 at 7° from [101], with a harmonic mean of 5.31. Their density-of-states mass, with all bands and valleys, is 9.40 mₑ. At the edge's own wavevector, the next band lies 0.32 eV higher. Among the states within 0.1 eV of the edge, that vertical distance falls to about 0.21 eV.", "Holes, whose edge lies at a point near k = (0.2, 0.3, −0.49): 1.76 mₑ along b, 5.27 along a and 130 normal to the ab plane, with a harmonic mean of 3.92. Their density-of-states mass, with all bands and valleys, is 12.5 mₑ. At the edge's own wavevector, the next band lies 0.12 eV lower. Among the states within 0.1 eV of the edge, that vertical distance falls to zero."], "on_the_method": {"known_error": "We have no test on bands as narrow as its electrons' and holes', whose masses depend strongly on the functional, and whose real carriers often hop as small polarons."}}, "run_times": {"this_property": ["r²SCAN single point with band energies, 5 runs (12 atoms, 72 k-points): from 7 s (bands at 258 k-points) to 11 s (bands at 320 k-points) on 16 vCPUs (AMD EPYC), summing to 47 s.", "r²SCAN single point with band energies (12 atoms, 72 k-points, bands at 1 k-point): 10 s on 4 vCPUs (AMD EPYC).", "BoltzTraP2, band interpolation and Boltzmann transport (12 atoms, 6 bands, 618 irreducible k-points): 12 s on 4 vCPUs (AMD EPYC).", "Together these used 14 vCPU-minutes."]}}